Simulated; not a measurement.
{"formula": "Pd2Au8Sn", "space_group": "C2/m", "property": "Mössbauer parameters", "of": {"nucleus": "119Sn"}, "method": {"name": "r²SCAN", "program": "dft", "known_error": "In our tests its isomer shifts missed 27 measured ones by 0.12 mm/s on average, and its splittings were typically a quarter off, and too large for tin(II)."}, "notes": ["The parameters are for atoms at rest. Velocities are for the γ ray of 23.87 keV. The splitting has the sign of eQVzz, for the excited level's tabulated quadrupole moment Q of −132 mb (Stone, IAEA, INDC(NDS)-0833, 2021).", "The isomer shift is against CaSnO₃ or SnO₂, from the density at the nucleus by a straight line that is fitted to the measured shifts of 27 sites. How well it ranks similar crystals hasn't been tested.", "Spin–orbit coupling is left out, which can move the gradients at and beside Au and Sn. In our tests it moved some heavy elements' by next to nothing, and Bi's in Bi₂Se₃ by over half."], "structure": {"cell": {"a": 14.72, "b": 4.162, "c": 6.541, "beta": 106.49}, "sites": [["Pd", "4i", 0.2727, 0, 0.3628], ["Au", "4i", 0.0957, 0, 0.4571], ["Au", "4i", 0.1835, 0, 0.9099], ["Au", "4i", 0.3591, 0, 0.8069], ["Au", "4i", 0.4515, 0, 0.2767], ["Sn", "2a", 0, 0, 0]], "relaxed_in": "r²SCAN", "starting_structure": "a calculated one from the Alexandria database"}, "values": {"sites": {"Sn": {"isomer_shift_mm_per_s": 2.13, "quadrupole_splitting_mm_per_s": 0.13, "Vzz_1e21_V_per_m2": -1.44, "asymmetry": 0.75, "Vzz_axis": "at 43° to its shortest bond (to Au)"}}}, "ground_state": {"method": "r²SCAN", "program": "dft", "energy_above_hull_meV_per_atom": 87, "magnetic_order": "none"}, "notes_on_the_results": {"notes": ["At Sn, a coarser mesh of k-points changes the quadrupole splitting by 0.02 mm/s.", "By Löwdin's projections, Sn's valence shell holds 1.67 s and 2.87 p electrons, of which the p orbital along the axis of Vzz holds 0.97 electrons, and the two across it 0.95 each on average. These counts move charge from anions to cations, so they compare only between sites with like neighbours, and to about 0.03 electron. In our tests an imbalance of under 0.2 electron followed the gradient poorly. In a few test crystals an s electron was worth about +3.6 mm/s of shift, and a p electron −0.4."]}, "run_times": {"this_property": ["r²SCAN single point with electric field gradients, 2 runs (11 atoms): 16 s (450 k-points) and 21 s (1,024 k-points) on 16 vCPUs.", "r²SCAN single point (11 atoms, 450 k-points): 11 s on 16 vCPUs (AMD EPYC).", "Together these used 13 vCPU-minutes."]}}